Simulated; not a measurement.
{"fragment": "I", "formula": "I", "face": "CsCl-type RuSi(110)", "about": "Part of a network of reactions for the thermal atomic layer deposition of RuSi on itself. The slab was cut from the crystal at rev-vdW-DF2's lattice (a = 2.931 Å), and is 6.3 Å thick, with its lowest 50% of atoms held and Ru and Si outermost. In rev-vdW-DF2 it had the lowest surface energy of 8 endings of 5 low-index faces that aren't polar, each in its smallest cell, at chemical potentials midway between those of the film's equilibria with its two neighbouring solids. In rev-vdW-DF2's tests of this slab with Cl, CO and an adatom, a finer k-mesh than the energies' moved an energy of adsorption by up to 0.03 eV (1.5%), a wider cell (where the site was the same) by 0.02 eV (1.1%), and more held layers by 0.04 eV (2.2%), where the percentages are of those energies' mean size. The film is taken to be this form of the crystal, though it may grow in another, or be amorphous.", "method": "Plane-wave PAW DFT. rev-vdW-DF2 made the structures and vibrations, from starts that learned potentials proposed, and r²SCAN+rVV10, optB88-vdW and RPBE are single points on those structures. optB88-vdW is close kin to rev-vdW-DF2, so their agreement shows little, and RPBE has no dispersion, so it binds large fragments too weakly. A star marks what is adsorbed. Each fragment is alone in its cell on a clean face, where a film that grows is crowded and rough. Energies are electronic, with no zero-point energy unless they say so. The slab is Ru32Si32, with its lowest 32 atoms held, in a cell of 0.97 nm² by 22.5 Å, with a dipole correction. Its k-mesh is 2×2 shifted for structures and 3×3 for energies, which are extrapolated from a Gaussian smearing of 0.2 eV. Each energy had a search for lower electronic states. rev-vdW-DF2's also tested for a magnet, and the other methods have spin only where it found one. Free molecules and solids were relaxed in rev-vdW-DF2 too, in cells and meshes of their own, and each method has one cutoff for them and the slab. Atoms count as bonded within 1.22 times the sum of their covalent radii plus 0.1 Å, and hollows of different stacking aren't told apart. Wavenumbers are with the slab held still, so by the reduced mass the stretch of a bond to one of its atoms is too low, by up to about half where that atom is much the lighter.", "search": "The learned potential PET-MAD relaxed 32 starts, which were made by docking it at random sites. Another learned potential relaxed 48 more starts. DFT relaxed 1 of the proposed structures.", "known_errors": ["Against 9 binding energies of H, O and small molecules on Ru, Rh and Ir, derived from measurements, the mean absolute error was 0.33 eV (29% of the mean size) in rev-vdW-DF2, 0.49 (43%) in r²SCAN+rVV10, 0.33 (29%) in optB88-vdW and 0.29 (25%) in RPBE. In rev-vdW-DF2, all of them were too strong. RPBE's error is mostly that of NH₃ and two alkanes, which it binds too weakly or not at all. In rev-vdW-DF2, 7 differences between them of over 0.2 eV (0.61 on average) were 25% off, and 100% had the right sign. So rev-vdW-DF2 missed our pass mark (0.2 eV and 25%, with differences under 50% off and 85% right in sign). Trends between faces are barely tested. No measured case had a halogen, a precursor or a large ligand, or was on Mo or a compound.", "A random 75 early fragments were searched again, about three times as hard and from another seed. In rev-vdW-DF2 that found a state over 0.1 eV lower (3% of a mean formation energy) in 6 of them, by at most 0.8 eV. The larger ones among them had had about 50 to 65 starts on PET-MAD, where later ones have 112."], "adsorption_energy_eV": {"reaction": "I(g) → I*", "unpaired_electrons_in_the_gas": 1, "rev-vdW-DF2": -2.73, "r²SCAN+rVV10": -2.78, "optB88-vdW": -2.67, "RPBE": -2.12, "range": "0.66 eV, 26% of their mean size (0.11 eV without RPBE)", "signs": "agree"}, "formation_energy_eV": {"reaction": "HI(g) → I* + 0.5 H2(g)", "rev-vdW-DF2": -1.6, "r²SCAN+rVV10": -1.69, "optB88-vdW": -1.59, "RPBE": -1.08, "range": "0.61 eV, 41% of their mean size (0.10 eV without RPBE)", "signs": "agree"}, "desorption": {"about": "Whole, by detailed balance with an ideal gas, assuming that every collision sticks with no barrier, on 15 sites a nm². It may react sooner. The adsorbate's atoms vibrate harmonically on a rigid slab, with imaginary modes and those under 50 cm⁻¹ raised to that, which understates the entropy of what is loosely bound.", "°C": [200, 300, 400], "rev-vdW-DF2_zero_point_change_on_adsorbing_eV": 0.01, "free_energy_of_adsorption_at_10_Pa_eV": {"rev-vdW-DF2": [-1.74, -1.54, -1.34], "r²SCAN+rVV10": [-1.8, -1.59, -1.39], "optB88-vdW": [-1.68, -1.48, -1.28], "RPBE": [-1.13, -0.93, -0.72]}, "log10_rate_constant_per_s": {"rev-vdW-DF2": [-14.7, -9.7, -6.2], "r²SCAN+rVV10": [-15.3, -10.2, -6.6], "optB88-vdW": [-14.1, -9.2, -5.8], "RPBE": [-8.2, -4.3, -1.6], "range": [7.1, 5.9, 5.0], "range_without_RPBE": [1.2, 1.0, 0.8]}}, "in_rev-vdW-DF2": {"bonded": "I to 2 Ru", "bonds_to_the_slab_Å": {"I1–Ru(s)": [2.83, 2.83]}, "bader_charge_e": -0.23, "work_function_eV": {"clean": 5.14, "with_it": 5.11}, "d_band_centre_of_the_bonded_atoms_when_clean_eV": -1.33, "largest_move_of_a_slab_atom_Å": 0.11, "wavenumbers_cm-1": "26 55 115", "structure_Å": "I1 0.00 0.00 2.36; Ru(s) 0.80 1.18 -0.09; Ru(s) -0.84 -1.15 -0.09"}, "run_times": ["a search for a fragment's poses with the learned potential PET-MAD (65 atoms): 45 s on 16 vCPUs (AMD EPYC).", "relaxations with a learned potential, and not DFT (65 atoms): 5 s on one shared H100.", "rev-vdW-DF2 relaxation of a slab, 2 runs (64 to 65 atoms): 22 to 53 s each on 16 vCPUs (AMD EPYC).", "rev-vdW-DF2 single point on a slab, with a search for lower electronic states, 3 runs (64 to 65 atoms): 13 to 187 s each on 16 vCPUs (AMD EPYC).", "r²SCAN+rVV10 single point on a slab, with a search for lower electronic states, 2 runs (64 to 65 atoms): 57 to 66 s each on 16 vCPUs (AMD EPYC).", "optB88-vdW single point on a slab, with a search for lower electronic states, 2 runs (64 to 65 atoms): 24 to 25 s each on 16 vCPUs (AMD EPYC).", "RPBE single point on a slab, with a search for lower electronic states, 2 runs (64 to 65 atoms): 15 to 19 s each on 16 vCPUs (AMD EPYC).", "rev-vdW-DF2 force constants of an adsorbate by finite differences in the DFT code (65 atoms): 58 s on 16 vCPUs (AMD EPYC)."]}